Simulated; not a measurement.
{"formula": "Ba3Fe2O7", "space_group": "I4/mmm", "property": "optical response and colour of a metal", "method": {"name": "r²SCAN+U (U = 2.5 eV on Fe)", "program": "dft", "known_error": "In our tests on 21 metals, its reflectance near 633 nm missed the measured one by 4 percentage points in the median, but by 19 to 28 in copper, TiN and AuAl₂, and in an earlier test by 38 in VN."}, "notes": ["The spectrum is that of independent particles, without local fields or spin–orbit coupling. The free electrons' damping isn't calculated, but taken as 0.1 eV. The transitions between bands are smeared by 0.1 eV, and their lifetimes, which would smooth peaks and dips, are left out.", "A reflectance is a flat surface's at normal incidence, and the colour is that of its mirror reflection in daylight. They and ε are means over polarisations. The film is free-standing and has that mean ε, and the sunlight is AM1.5G. The sphere is far smaller than the wavelength, and a value for a range is a mean over photon energy. The dip is the lowest clear local minimum from 390 to 750 nm, and its place is only rough.", "These are the figures of the magnetic order that is given, and can change much with that order. The plasma energy and colour can be far off if the moments are false.", "The lowest plasmon is taken as the first energy at which ε₁ rises through zero with an ε₂ under 2, or under 5 if that zero is sharp. The strongest peak of energy loss can lie far higher.", "The remaining notes are on the crystal's structure and ground state.", "r²SCAN+U can choose the wrong magnetic order, or give one to a crystal that really has none."], "caution": "The crystal's structure or ground state is in some doubt; see the notes after the results.", "values": {"unscreened_plasma_energy_of_free_electrons_eV": 2.09, "least_unscreened_plasma_energy_over_polarisations_eV": 0.67, "polarisation_of_plasmon_and_onset": "across c", "lowest_plasmon_eV": 3.66, "interband_onset_eV": null, "width_of_clear_window_above_plasmon_eV": 0.0, "reflectance_percent": {"450 nm": 27, "550 nm": 19, "633 nm": 16, "650 nm": 17}, "permittivity_at_633_nm": {"ε1": 3.1, "ε2": 3.1}, "dip_in_reflectance": {"wavelength_nm": 630, "reflectance_percent": 16}, "interband_ε2": {"0.5 eV": 6.9, "0.75 eV": 11, "1 eV": 7.0, "1.25 eV": 5.1, "1.5 eV": 5.3, "2 eV": 3.0, "3 eV": 5.6, "5 eV": 1.0}, "colour_CIELAB": {"L*": 50, "a*": 3, "b*": -12, "C*": 13}, "sunlight_absorbed_by_an_opaque_piece_percent": 71, "daylight_through_a_10_nm_film_percent": 69, "width_of_hyperbolic_range_eV": 0.2, "absorption_of_a_small_sphere_in_water_um2_per_um3": {"400 to 700 nm": 15, "700 to 1350 nm": 14}, "mean_interband_ε2_from_800_to_2500_nm": 7.1}, "structure": {"cell": {"a": 3.986, "c": 21.065}, "sites": [["Ba", "2a", 0, 0, 0], ["Ba", "4e", 0, 0, 0.1824], ["Fe", "4e", 0, 0, 0.4056], ["O", "2b", 0, 0, 0.5], ["O", "4e", 0, 0, 0.3144], ["O", "8g", 0, 0.5, 0.0944]], "relaxed_in": "r²SCAN+U (U = 2.5 eV on Fe)", "starting_structure": "a calculated one from the Alexandria database"}, "ground_state": {"method": "r²SCAN+U", "program": "dft", "energy_above_hull_meV_per_atom": 19, "magnetic_order": "ferromagnetic", "kind_of_order_is_decided_in_this_method": false}, "notes_on_the_results": {"notes": ["The free electrons' plasma energy is 2.09 eV (2.5 across c and 0.7 along c). The plasmon is given for light polarised across c, where the crystal conducts best. That polarisation's ε₁ first rises through zero at 1.31 eV, but with an ε₂ of 2.6 that is too damped to count as a plasmon. With such a loss a zero counts only if its width is under a fifth of its energy, and this one's width is 0.39 eV. The lowest zero that is sharp, or has little loss, is the plasmon at 3.66 eV. By axis, the lowest plasmons are: 3.66 eV (a zero at 1.31 eV is too damped) across c and 3.92 eV (a zero at 0.12 eV is too damped) along c.", "Up to 8 eV, the mean ε₂ of the transitions between bands has local peaks of 12 at 0.8 eV, 6.2 at 3.2 eV and 3.5 at 5.8 eV. For light polarised across c, the ε₂ of the transitions between bands is already over 1 at 0.3 eV, the lowest energy that is looked at, so no onset is given. But it falls under 1 higher up. Counting only energies below 5 eV, it stays there longest from 4.12 eV, and that stretch ends at 5.46 eV. It is over 1 at the plasmon, so no clear window, in which it would stay under 1, opens there.", "At 633 nm, depending on the polarisation, it reflects 15% across c and 19% along c, a contrast of 3 points by the unrounded values.", "Between 0.5 and 5 eV, a small sphere of it in water absorbs with its most prominent peak at 3.48 eV, where its cross-section for each volume is 55 μm² per μm³ and ε is −0.71 + 3.4i for the polarisation that absorbs most. The sphere's plasmon needs ε₁ near −3.5 and a small ε₂.", "From 0.3 eV, the lowest energy that is looked at, to 0.50 eV the crystal is hyperbolic: ε₁ is negative for one polarisation and positive for another, and in both larger in size than ε₂. The loss matters least at 0.30 eV, where ε is −49 + 29i across c and 12 + 7.9i along c. Its upper end is set by the negative ε₁, and just beyond it ε is −12 + 12i across c.", "The remaining notes are on the crystal's structure and ground state.", "The magnetic order is undecided, since the lowest states are too close to rank with confidence.", "The Fe ions lie on a symmetry axis and, by a rough count from the net moment, may have their d level partly filled, and no run started from a Jahn–Teller distortion that alternates from ion to ion. So r²SCAN+U could have missed a gap that needs such a distortion, or an order of the orbitals or charges.", "The crystal comes out as a metal with its U, which suits insulators: a U favours moments, and an order of charges or orbitals that would open a gap can be missed."]}, "run_times": {"this_property": ["r²SCAN+U single point with independent-particle optics (12 atoms, 1,600 k-points, 136 bands, k·p interpolation between the k-points, spin-polarised): 2.0 min on 16 vCPUs (AMD EPYC)."]}}